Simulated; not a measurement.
{"defect": "interstitial C", "place": "4.4 Å into the 4H-SiC from interface 1, the Si face, (0001), of 4H-SiC under Al₂O₃", "stack": "Al₂O₃ on 4H-SiC(0001)", "series": ["interstitial C in a stack of Al₂O₃ on 4H-SiC(0001), by its depth at interface 1, the Si face, (0001), of 4H-SiC under Al₂O₃"], "model": "The clean cell has 285 atoms and is 11.1 × 11.1 Å in the plane. It repeats 12 Å of 4H-SiC and 12 Å of amorphous Al₂O₃, with no vacuum. The cell is a periodic stack of 12 Å of 4H-SiC(0001), at its own r²SCAN lattice in the plane, and 12 Å of amorphous Al₂O₃, of about 3.1 g/cm³. The channel's two faces have 13 Si–O, 7 C–Al, 6 C–O, 2 C–H and 2 Si–H bonds. The film has just enough oxygen to close every shell. The learned potentials NEP89 and PET-MAD melted the film and cooled it over about 90 ps, with restraints that kept the faces' chosen bonds, the layers and a small dipole, and kept it from crystallising. It was chosen from several such quenches for a clean gap and a weak field in the channel, in r²SCAN. r²SCAN made and undid 12 defects in it, to let it settle, and relaxed its atoms and its period. A real interface has many local structures, and this is only one model. The disorder of so small a cell leaves a built-in field of about 0.9 V/nm in the film, in HSE06, which shifts its levels with depth.", "method": "Plane-wave PAW DFT in our DFT code, with waves that fade out about a cutoff of 510 eV and end at 561, the one k-point (¼, ¼, ¼) and 0.01 eV of Gaussian smearing. The meta-GGA r²SCAN and the screened hybrid HSE06 each relaxed all the atoms, at a fixed lattice. The learned potential PET-MAD, which knows no charge, relaxed 103 starts near this site and proposed 32 forms. Rough neutral single points, and then the relaxed states' orbitals, suggested which charges could be stable with the Fermi level between about -0.2 and 3.4 eV on HSE06's scale below. No charge past ±4 was tried, nor past ±2 in a cell that differs from the clean one only by an O atom or an added H. r²SCAN relaxed the likeliest forms, and some that were built by rule, with the charge +4, +3, +2, +1, 0, −1 or −2. In each charge that it held, it also relaxed any new form among the lowest two that another learned potential found from those forms and 32 or more distortions. That search had two rounds, whose starts and forms are counted together, repeats included. The second had more and other distortions, and handed up to twice as many forms to r²SCAN. HSE06 relaxed the lowest of them and further starts, with the charge +2, +1, 0, −1 or −2. Each charge's lowest state was then solved again, in every functional, with a free spin and a search for lower electronic states. A charge counts only if it stays at the defect. Its periodic images are removed by this study's own solution of Komsa and Pasquarello's model, with a Gaussian charge and a fitted dipole between layers of calculated permittivity, lined up at the far atoms. As a check, HSE06 relaxed each state again in a cell of twice the area, without that search. A layer's band edges are calculated apart, in the same functional on a k-mesh, and lined up by the potential at its inner atoms. They are the bulk material's, and lack a thin layer's confinement, though a monolayer's are those of the lone sheet. A crystal's have r²SCAN's shift from spin–orbit coupling, which nothing else has, and a glass's lie in the tails of its bands. No energy has vibrations or temperature.", "known_errors": "Against 10 measured levels of dangling bonds at Si and SiC under SiO₂, HSE06 was 0.58 eV off on average (28% of the gap). That failed our check, as it did no better between like cases than predicting no change. On Si its +1/0 levels were on average 0.31 eV too low (28%), and its 0/−1 levels 0.13 eV too high (12%). On SiC those of a C adatom over a second-layer C, which may not be the measured centre, were 2.01 eV too high (62%). On the hollow site, which was tried afterwards, its +1/0 level was 0.43 eV too low (13%), and its 0/−1 level 0.92 eV too high (28%). Against 46 measured levels of main-group defects in bulk crystals, placed in the middle of such stacks' channels, HSE06 gave a value for 43, and was 0.13 eV off on average (7% of the gap). That missed our marks, but beat predicting no change between like cases. Against 24 measured levels of transition metals placed likewise, HSE06 was 0.18 eV off on average (13% of the gap). That passed our check. Against 9 measured levels in insulators, which are less surely assigned, HSE06 gave a value for 7, and was 0.54 eV off on average (8% of the insulator's calculated gap), mostly too low. That missed our marks, but beat predicting no change between like cases. Against 36 measured valence offsets at insulators, HSE06 was 0.73 eV off on average (36% of their size), mostly too low. That missed our marks, but beat predicting no change between like cases. HSE06's isotropic hyperfine couplings were a median of 22% from 9 measured ones. That missed our marks, but beat predicting no change between like cases. This stack's HSE06 barrier for holes from 4H-SiC into amorphous Al₂O₃, at its (0001) face, is 0.25 eV (14%) under one laboratory's measurement. This stack's HSE06 barrier for electrons from 4H-SiC into amorphous Al₂O₃, at its (0001) face, is 0.89 eV (57%) under one laboratory's measurement. A 4×4 k-mesh moved r²SCAN's formation energies of seven defects by up to 0.03 eV (about 1%) in a stack on Si that is 12 Å wide, and a Si vacancy's by 0.18 eV (about 5%) in one of 11 Å. The search for forms had one round unless the method says two, and it can miss a lower one, above all in a glass. After one round, a harder search put some charge over 0.1 eV lower in r²SCAN in 18 of 70 random defects, by 0.55 eV on average (19% of those formation energies) and up to 1.3. After two, a third round did so in 8 of 50 others, by 0.47 eV on average (23% of those formation energies) and up to 1.0. A state with fewer than two unpaired electrons had our DFT code's light search for lower electronic states, and its standard one lowered none of 180 such states. In 139 defects, VASP's r²SCAN levels on the same structures differed by 0.02 eV on average (0.8% of the first layer's HSE06 gap).", "conventions": "Edges, levels and orbitals count from each functional's own valence edge of 4H-SiC, where that layer comes nearest to the defect. A formation energy has the Fermi level there, and exchanges atoms with graphite. A solid element has its r²SCAN structure, a dense k-mesh, and no spin unless it's Cr, Mn, Fe, Co or Ni. Atoms keep their numbers in the clean stack. The near atoms' places count from the defect's centre, with z across the layers. Each is at its periodic image nearest that, so a bond may cross the cell's edge. An IAO charge is an atom's charge in our DFT code's intrinsic atomic orbitals. A distortion includes any shift of whole layers against each other, which so small a cell can exaggerate.", "band_edges_eV": {"HSE06": {"4H-SiC": {"valence": 0.0, "conduction": 3.13}, "amorphous Al₂O₃": {"valence": -1.52, "conduction": 3.91}}, "HISS": {"4H-SiC": {"valence": 0.0, "conduction": 3.67}, "amorphous Al₂O₃": {"valence": -1.84, "conduction": 4.66}}, "TASK": {"4H-SiC": {"valence": 0.0, "conduction": 2.96}, "amorphous Al₂O₃": {"valence": -1.29, "conduction": 4.82}}, "r²SCAN": {"4H-SiC": {"valence": 0.0, "conduction": 2.6}, "amorphous Al₂O₃": {"valence": -1.13, "conduction": 3.24}}, "G₀W₀ from HSE06, in the bulk crystal, on HSE06's scale, with no like correction to the defect's levels": {"known_error": "G₀W₀'s edges aren't shown to be better than the hybrids'. It has no vertex terms or vibrations, its gap of Si is 1.41 eV, or 26% over the 1.12 measured at room temperature, and a start from r²SCAN made seven crystals' gaps 6 to 15% narrower.", "4H-SiC": {"valence": -0.68, "conduction": 3.01}}}, "lowest held charges as the Fermi level rises through the gap of 4H-SiC": {"HSE06": ["+2", "+1", "0", "−1", "−2"], "HISS": ["+2", "+1", "0", "−1", "−2"], "TASK": ["+2", "+1", "0", "−1", "−2"], "r²SCAN": ["+2", "+1", "0", "−1", "−2"]}, "charge_transition_levels": [{"charges": "+2/+1", "eV": {"HSE06": 0.93, "HISS": 1.1, "TASK": 0.8, "r²SCAN": 0.6}, "against 4H-SiC": {"in the gap": ["HSE06", "HISS", "TASK", "r²SCAN"]}, "in_HSE06": {"both_charges_can_be_the_lowest": true, "mass_weighted_distortion_angstrom_root_u": 1.4, "from the edges of 4H-SiC, eV": {"over_valence": 0.93, "under_conduction": 2.2}, "from the edges of amorphous Al₂O₃, eV": {"over_valence": 2.46, "under_conduction": 2.98}, "at the fixed atoms of charge +2": {"vertical_level_eV": 1.54, "relaxation_energy_eV": 0.61}, "at the fixed atoms of charge +1": {"vertical_level_eV": 0.34, "relaxation_energy_eV": 0.59}, "eV in a cell of twice the area": 0.9}}, {"charges": "+1/0", "eV": {"HSE06": 1.61, "HISS": 1.82, "TASK": 1.35, "r²SCAN": 1.2}, "against 4H-SiC": {"in the gap": ["HSE06", "HISS", "TASK", "r²SCAN"]}, "in_HSE06": {"both_charges_can_be_the_lowest": true, "mass_weighted_distortion_angstrom_root_u": 1.6, "from the edges of 4H-SiC, eV": {"over_valence": 1.61, "under_conduction": 1.52}, "from the edges of amorphous Al₂O₃, eV": {"over_valence": 3.14, "under_conduction": 2.3}, "at the fixed atoms of charge +1": {"vertical_level_eV": 2.23, "relaxation_energy_eV": 0.61}, "at the fixed atoms of charge 0": {"vertical_level_eV": 1.09, "relaxation_energy_eV": 0.52}, "eV in a cell of twice the area": 1.59}}, {"charges": "0/−1", "eV": {"HSE06": 2.25, "HISS": 2.73, "TASK": 2.02, "r²SCAN": 1.99}, "against 4H-SiC": {"in the gap": ["HSE06", "HISS", "TASK", "r²SCAN"]}, "in_HSE06": {"both_charges_can_be_the_lowest": true, "mass_weighted_distortion_angstrom_root_u": 5.3, "note": "The two charges differ in their bonds, so the distortion and any relaxation energy include that rebonding, which may have a barrier.", "from the edges of 4H-SiC, eV": {"over_valence": 2.25, "under_conduction": 0.89}, "from the edges of amorphous Al₂O₃, eV": {"over_valence": 3.77, "under_conduction": 1.66}, "at the fixed atoms of charge 0": {"vertical_level_eV": 3.32, "relaxation_energy_eV": 1.07}, "at the fixed atoms of charge −1": {"vertical_level_eV": 1.28, "relaxation_energy_eV": 0.97}, "eV in a cell of twice the area": 2.34}}, {"charges": "−1/−2", "eV": {"HSE06": 2.78, "HISS": 3.24, "TASK": 2.44, "r²SCAN": 2.38}, "against 4H-SiC": {"in the gap": ["HSE06", "HISS", "TASK", "r²SCAN"]}, "in_HSE06": {"both_charges_can_be_the_lowest": true, "mass_weighted_distortion_angstrom_root_u": 1.4, "from the edges of 4H-SiC, eV": {"over_valence": 2.78, "under_conduction": 0.35}, "from the edges of amorphous Al₂O₃, eV": {"over_valence": 4.31, "under_conduction": 1.13}, "at the fixed atoms of charge −1": {"vertical_level_eV": 3.27, "relaxation_energy_eV": 0.48}, "at the fixed atoms of charge −2": {"vertical_level_eV": 2.24, "relaxation_energy_eV": 0.54}, "eV in a cell of twice the area": 2.8}}], "U = E(q+1) + E(q−1) − 2E(q), in eV, by q": {"+1": {"HSE06": 0.68, "HISS": 0.72, "TASK": 0.55, "r²SCAN": 0.6}, "0": {"HSE06": 0.64, "HISS": 0.9, "TASK": 0.67, "r²SCAN": 0.78}, "−1": {"HSE06": 0.53, "HISS": 0.52, "TASK": 0.42, "r²SCAN": 0.4}}, "charge_states": [{"charge": "+2", "formation_energy_eV": {"HSE06": 3.97, "HISS": 3.56, "r²SCAN": 4.56}, "in_HSE06": {"net_spin_moment_mu_B": 0, "atoms": [{"atom": "C286", "bonds_angstrom": {"C99": 1.257, "Si84": 1.896, "Si112": 1.915}, "bond_angles_degrees": [106.6, 115.7, 137.7], "iao_charge": -0.28}, {"atom": "Si84", "bonds_angstrom": {"C69": 1.835, "C66": 1.837, "C70": 1.851, "C286": 1.896}, "bond_angles_degrees": [93.6, 94.7, 110.6, 115.8, 116.1, 120.0], "iao_charge": 1.12, "iao_charge_in_the_clean_stack": 1.06}, {"atom": "C99", "bonds_angstrom": {"C286": 1.257, "Si113": 1.884, "Si117": 1.904}, "bond_angles_degrees": [109.9, 114.1, 135.9], "iao_charge": -0.3, "iao_charge_in_the_clean_stack": -1.05}, {"atom": "Si112", "bonds_angstrom": {"C94": 1.838, "C98": 1.84, "C127": 1.86, "C286": 1.915}, "bond_angles_degrees": [93.8, 94.8, 114.4, 115.7, 116.0, 118.1], "iao_charge": 1.11, "iao_charge_in_the_clean_stack": 1.05}], "new_bonds_angstrom": {"Si84–C286": 1.9, "C99–C286": 1.26, "Si112–C286": 1.91}, "broken_bonds_angstrom": {"Si84–C99": 2.69, "C99–Si112": 2.57}, "largest_move_of_a_host_atom_angstrom": {"within 5 Å": 0.62, "beyond": 0.1}, "localised_orbitals": [{"eV": 1.42, "spin": "both", "filling": 0.0, "share_on_the_near_atoms": 0.76, "largest_shares": {"C99": 0.4, "C286": 0.13}}, {"eV": 1.5, "spin": "both", "filling": 0.0, "share_on_the_near_atoms": 0.8, "largest_shares": {"C286": 0.42, "C99": 0.13}}], "included_correction_for_periodic_images_eV": 0.41, "near_atoms_angstrom": {"C286": [-0.01, 0.02, 0.0], "C99": [0.19, 0.99, 0.78], "Si112": [-0.4, -1.5, 1.09], "Si84": [0.09, 0.43, -1.85], "Si117": [2.05, 1.11, 1.2], "Si113": [-1.36, 1.97, 1.2], "C98": [0.98, -2.51, 0.4], "C66": [-1.67, -0.02, -2.16], "C69": [1.42, -0.79, -2.21], "C94": [-2.09, -1.75, 0.41], "Si83": [0.95, -2.49, -1.51], "Si79": [-2.06, -1.74, -1.49], "C70": [0.52, 2.21, -2.11], "C102": [3.06, -0.23, 0.41], "C95": [-2.88, 1.24, 0.42], "C127": [-0.34, -1.21, 2.93], "Si87": [3.09, -0.24, -1.5]}}, "change of HSE06's formation energy in a cell of twice the area, eV": 0.0, "higher_forms_without_the_electronic_search": {"r²SCAN": [{"eV_higher": 0.04, "net_spin_moment_mu_B": 0, "new_bonds_angstrom": {"C98–C286": 1.26, "Si111–C286": 1.87, "Si116–C286": 1.89, "O226–Al268": 2.28}, "broken_bonds_angstrom": {"C98–Si111": 2.64, "C98–Si116": 2.62}}, {"eV_higher": 0.11, "net_spin_moment_mu_B": 0, "new_bonds_angstrom": {"C94–C286": 1.26, "Si108–C286": 1.88, "Si112–C286": 1.88}, "broken_bonds_angstrom": {"C94–Si108": 2.63, "C94–Si112": 2.62}}, {"eV_higher": 0.31, "net_spin_moment_mu_B": 0, "new_bonds_angstrom": {"C98–C286": 1.24, "Si111–C286": 1.95, "Si112–C286": 1.97, "Si116–C286": 2.05, "Al197–O278": 2.15, "O226–Al268": 2.09}, "broken_bonds_angstrom": {"C98–Si111": 2.54, "C98–Si112": 2.51, "C98–Si116": 2.39}}, {"eV_higher": 1.08, "net_spin_moment_mu_B": 0, "new_bonds_angstrom": {"C34–Si79": 2.14, "C65–C286": 1.47, "Si79–C286": 1.73, "C94–C286": 1.45}, "broken_bonds_angstrom": {"C65–Si79": 2.42, "Si79–C94": 2.76}}]}}, {"charge": "+1", "formation_energy_eV": {"HSE06": 4.9, "HISS": 4.67, "r²SCAN": 5.16}, "in_HSE06": {"net_spin_moment_mu_B": 1, "atoms": [{"atom": "C286", "bonds_angstrom": {"C99": 1.309, "Si84": 1.832, "Si112": 1.842}, "bond_angles_degrees": [106.6, 115.7, 137.7], "iao_charge": -0.42}, {"atom": "C99", "bonds_angstrom": {"C286": 1.309, "Si113": 1.828, "Si117": 1.837}, "bond_angles_degrees": [109.7, 113.1, 137.0], "iao_charge": -0.5, "iao_charge_in_the_clean_stack": -1.05}, {"atom": "Si84", "bonds_angstrom": {"C286": 1.832, "C69": 1.835, "C66": 1.862, "C70": 1.87}, "bond_angles_degrees": [93.9, 99.5, 112.8, 112.9, 115.7, 118.8], "iao_charge": 1.11, "iao_charge_in_the_clean_stack": 1.06}, {"atom": "Si112", "bonds_angstrom": {"C94": 1.835, "C286": 1.842, "C98": 1.864, "C127": 1.882}, "bond_angles_degrees": [94.1, 99.2, 113.1, 113.8, 116.4, 118.0], "iao_charge": 1.1, "iao_charge_in_the_clean_stack": 1.05}], "new_bonds_angstrom": {"Si84–C286": 1.83, "C99–C286": 1.31, "Si112–C286": 1.84}, "broken_bonds_angstrom": {"Si84–C99": 2.67, "C99–Si112": 2.55}, "largest_move_of_a_host_atom_angstrom": {"within 5 Å": 0.66, "beyond": 0.1}, "hirshfeld_spins": {"C99": 0.32, "C286": 0.25, "Si112": 0.05, "Si84": 0.05}, "hyperfine_couplings_MHz": [{"atom": "C99", "isotope": "C-13", "isotropic": 24.4, "principal_values": [-22.3, -16.1, 111.7]}, {"atom": "C286", "isotope": "C-13", "isotropic": 8.4, "principal_values": [-30.9, -20.5, 76.7]}, {"atom": "Si84", "isotope": "Si-29", "isotropic": -57.8, "principal_values": [-70.3, -51.9, -51.2]}, {"atom": "Si112", "isotope": "Si-29", "isotropic": -56.2, "principal_values": [-67.6, -50.9, -50.2]}], "localised_orbitals": [{"eV": 0.49, "spin": "up", "filling": 1.0, "share_on_the_near_atoms": 0.76, "largest_shares": {"C99": 0.29, "C286": 0.23, "C96": 0.05, "C94": 0.04}}, {"eV": 2.07, "spin": "up", "filling": 0.0, "share_on_the_near_atoms": 0.78, "largest_shares": {"C286": 0.31, "C99": 0.22}}, {"eV": 2.4, "spin": "down", "filling": 0.0, "share_on_the_near_atoms": 0.78, "largest_shares": {"C286": 0.34, "C99": 0.19}}, {"eV": 2.53, "spin": "down", "filling": 0.0, "share_on_the_near_atoms": 0.73, "largest_shares": {"C99": 0.32, "C286": 0.2}}], "included_correction_for_periodic_images_eV": 0.1, "near_atoms_angstrom": {"C286": [-0.02, 0.0, 0.01], "C99": [0.2, 1.0, 0.83], "Si84": [0.13, 0.39, -1.78], "Si112": [-0.44, -1.46, 1.05], "Si117": [2.0, 1.15, 1.15], "Si113": [-1.32, 1.93, 1.24], "C98": [0.96, -2.5, 0.39], "C66": [-1.64, -0.03, -2.15], "C69": [1.44, -0.81, -2.24], "C94": [-2.13, -1.79, 0.42], "Si83": [0.96, -2.49, -1.51], "Si79": [-2.06, -1.75, -1.48], "C70": [0.54, 2.19, -2.1], "C102": [3.05, -0.21, 0.4], "C95": [-2.87, 1.23, 0.44], "C127": [-0.36, -1.2, 2.91], "Si87": [3.09, -0.24, -1.51]}}, "change of HSE06's formation energy in a cell of twice the area, eV": -0.04, "higher_forms_without_the_electronic_search": {"r²SCAN": [{"eV_higher": 0.08, "net_spin_moment_mu_B": 1, "new_bonds_angstrom": {"C98–C286": 1.31, "Si112–C286": 1.82, "Si116–C286": 1.83}, "broken_bonds_angstrom": {"C98–Si112": 2.61, "C98–Si116": 2.6}}, {"eV_higher": 1.18, "net_spin_moment_mu_B": 1, "new_bonds_angstrom": {"C65–C286": 1.53, "Si79–C286": 1.69, "C94–C286": 1.5}, "broken_bonds_angstrom": {"C65–Si79": 2.43, "Si79–C94": 2.7}}]}}, {"charge": "0", "formation_energy_eV": {"HSE06": 6.52, "HISS": 6.49, "r²SCAN": 6.37}, "in_HSE06": {"net_spin_moment_mu_B": 2, "atoms": [{"atom": "C286", "bonds_angstrom": {"C99": 1.371, "Si84": 1.775, "Si112": 1.796}, "bond_angles_degrees": [102.9, 119.7, 137.3], "iao_charge": -0.64}, {"atom": "C99", "bonds_angstrom": {"C286": 1.371, "Si113": 1.781, "Si117": 1.791}, "bond_angles_degrees": [107.8, 111.9, 138.7], "iao_charge": -0.65, "iao_charge_in_the_clean_stack": -1.05}, {"atom": "Si84", "bonds_angstrom": {"C286": 1.775, "C69": 1.861, "C66": 1.863, "C70": 1.886}, "bond_angles_degrees": [98.7, 99.0, 112.7, 113.0, 114.2, 117.6], "iao_charge": 1.1, "iao_charge_in_the_clean_stack": 1.06}, {"atom": "Si112", "bonds_angstrom": {"C286": 1.796, "C94": 1.86, "C98": 1.861, "C127": 1.904}, "bond_angles_degrees": [97.8, 99.4, 111.2, 112.4, 117.4, 117.6], "iao_charge": 1.1, "iao_charge_in_the_clean_stack": 1.05}], "new_bonds_angstrom": {"Si84–C286": 1.77, "C99–C286": 1.37, "Si112–C286": 1.8}, "broken_bonds_angstrom": {"Si84–C99": 2.73, "C99–Si112": 2.49}, "largest_move_of_a_host_atom_angstrom": {"within 5 Å": 0.72, "beyond": 0.14}, "hirshfeld_spins": {"C286": 0.57, "C99": 0.53, "Si84": 0.1, "Si112": 0.1}, "hyperfine_couplings_MHz": [{"atom": "C286", "isotope": "C-13", "isotropic": 20.7, "principal_values": [-14.4, 0.0, 76.4]}, {"atom": "C99", "isotope": "C-13", "isotropic": 18.4, "principal_values": [-13.7, -0.4, 69.4]}, {"atom": "Si113", "isotope": "Si-29", "isotropic": -48.7, "principal_values": [-57.7, -44.6, -44.0]}, {"atom": "Si117", "isotope": "Si-29", "isotropic": -42.4, "principal_values": [-50.4, -38.7, -38.1]}], "localised_orbitals": [{"eV": 1.12, "spin": "up", "filling": 1.0, "share_on_the_near_atoms": 0.73, "largest_shares": {"C99": 0.4, "C286": 0.11}}, {"eV": 1.25, "spin": "up", "filling": 1.0, "share_on_the_near_atoms": 0.81, "largest_shares": {"C286": 0.44, "C99": 0.11}}, {"eV": 3.25, "spin": "down", "filling": 0.0, "share_on_the_near_atoms": 0.64, "largest_shares": {"C99": 0.35, "C286": 0.07}}, {"eV": 3.55, "spin": "down", "filling": 0.0, "share_on_the_near_atoms": 0.45, "largest_shares": {"C286": 0.21, "C99": 0.05}}], "included_correction_for_periodic_images_eV": 0.0, "near_atoms_angstrom": {"C286": [0.0, 0.0, 0.0], "C99": [0.2, 0.99, 0.93], "Si84": [0.08, 0.39, -1.73], "Si112": [-0.38, -1.43, 1.01], "Si117": [1.96, 1.12, 1.22], "Si113": [-1.28, 1.94, 1.21], "C98": [0.98, -2.55, 0.4], "C66": [-1.68, -0.03, -2.19], "C69": [1.41, -0.8, -2.24], "C94": [-2.11, -1.78, 0.41], "Si83": [0.96, -2.48, -1.5], "Si79": [-2.06, -1.74, -1.48], "C70": [0.52, 2.19, -2.1], "C102": [3.04, -0.22, 0.43], "C95": [-2.86, 1.24, 0.43], "C127": [-0.34, -1.21, 2.9], "Si87": [3.06, -0.24, -1.48]}}, "change of HSE06's formation energy in a cell of twice the area, eV": -0.06, "higher_forms_without_the_electronic_search": {"r²SCAN": [{"eV_higher": 0.38, "net_spin_moment_mu_B": 0, "new_bonds_angstrom": {"C98–C286": 1.37, "Si111–C286": 1.89, "Si112–C286": 1.84, "Si116–C286": 1.86}, "broken_bonds_angstrom": {"C98–Si112": 2.65, "C98–Si116": 2.63}}, {"eV_higher": 0.48, "net_spin_moment_mu_B": 0, "new_bonds_angstrom": {"Si83–C286": 1.87, "C98–C286": 1.37, "Si111–C286": 1.85, "Si116–C286": 1.86}, "broken_bonds_angstrom": {"C98–Si111": 2.65, "C98–Si116": 2.64}}, {"eV_higher": 0.52, "net_spin_moment_mu_B": 0, "new_bonds_angstrom": {"Si79–C286": 1.72, "C94–C286": 1.37, "Si112–C286": 1.89}, "broken_bonds_angstrom": {"Si79–C94": 2.85}}, {"eV_higher": 0.58, "net_spin_moment_mu_B": 0, "new_bonds_angstrom": {"Si79–C286": 1.84, "C94–C286": 1.37, "Si108–C286": 1.88, "Si112–C286": 1.85}, "broken_bonds_angstrom": {"Si79–C94": 2.65, "C94–Si112": 2.64}}]}}, {"charge": "−1", "formation_energy_eV": {"HSE06": 8.77, "HISS": 9.22, "r²SCAN": 8.35}, "in_HSE06": {"net_spin_moment_mu_B": 1, "atoms": [{"atom": "C286", "bonds_angstrom": {"C99": 1.417, "Si84": 1.83, "Si112": 1.856, "Si117": 1.86}, "bond_angles_degrees": [83.5, 84.3, 115.3, 118.6, 119.5, 126.3], "iao_charge": -0.8}, {"atom": "C99", "bonds_angstrom": {"C286": 1.417, "Si113": 1.719, "Si144": 1.969}, "bond_angles_degrees": [102.7, 127.0, 130.3], "iao_charge": -0.71, "iao_charge_in_the_clean_stack": -1.05}, {"atom": "Si84", "bonds_angstrom": {"C286": 1.83, "C69": 1.88, "C66": 1.892, "C70": 1.892}, "bond_angles_degrees": [98.5, 107.9, 112.3, 112.4, 112.4, 113.2], "iao_charge": 1.06, "iao_charge_in_the_clean_stack": 1.06}], "new_bonds_angstrom": {"Si84–C286": 1.83, "C99–Si144": 1.97, "C99–C286": 1.42, "Si112–C286": 1.86, "Si117–C286": 1.86}, "broken_bonds_angstrom": {"Si84–C99": 2.9}, "largest_move_of_a_host_atom_angstrom": {"within 5 Å": 1.03, "beyond": 0.17}, "hirshfeld_spins": {"C99": 0.36, "C286": 0.11, "Si113": 0.06, "Si117": 0.06}, "hyperfine_couplings_MHz": [{"atom": "C99", "isotope": "C-13", "isotropic": 31.9, "principal_values": [-15.0, -14.0, 124.5]}, {"atom": "Si117", "isotope": "Si-29", "isotropic": -32.7, "principal_values": [-38.2, -31.3, -28.5]}, {"atom": "Si113", "isotope": "Si-29", "isotropic": 28.5, "principal_values": [26.5, 27.8, 31.1]}, {"atom": "Si112", "isotope": "Si-29", "isotropic": -21.6, "principal_values": [-26.4, -20.4, -18.0]}], "localised_orbitals": [{"eV": 1.0, "spin": "up", "filling": 1.0, "share_on_the_near_atoms": 0.76, "largest_shares": {"C99": 0.28, "C286": 0.12, "Si113": 0.06, "Si144": 0.06}}, {"eV": 1.17, "spin": "down", "filling": 1.0, "share_on_the_near_atoms": 0.76, "largest_shares": {"C99": 0.29, "C286": 0.11, "Si144": 0.07, "Si113": 0.06}}, {"eV": 1.46, "spin": "up", "filling": 1.0, "share_on_the_near_atoms": 0.79, "largest_shares": {"C99": 0.36, "C286": 0.13}}, {"eV": 3.19, "spin": "down", "filling": 0.0, "share_on_the_near_atoms": 0.7, "largest_shares": {"C99": 0.31, "C286": 0.09}}], "included_correction_for_periodic_images_eV": 0.08, "near_atoms_angstrom": {"C286": [0.41, 0.17, 0.25], "C99": [-0.29, 0.82, 1.3], "Si84": [0.15, 0.44, -1.54], "Si112": [-0.25, -1.36, 1.05], "Si117": [1.92, 0.9, 1.05], "C66": [-1.61, 0.01, -2.09], "C94": [-2.01, -1.7, 0.43], "C69": [1.42, -0.79, -2.18], "C98": [1.01, -2.57, 0.39], "Si113": [-1.5, 2.04, 1.25], "Si79": [-2.02, -1.72, -1.45], "Si83": [0.98, -2.49, -1.48], "C70": [0.52, 2.21, -2.09], "C102": [3.18, -0.3, 0.39], "C127": [-0.33, -1.32, 2.94], "Si144": [-0.03, 0.56, 3.24], "C95": [-2.99, 1.29, 0.42], "Si87": [3.11, -0.27, -1.49]}}, "change of HSE06's formation energy in a cell of twice the area, eV": 0.03, "higher_forms_without_the_electronic_search": {"HSE06": [{"eV_higher": 0.15, "net_spin_moment_mu_B": 1, "new_bonds_angstrom": {"Si84–C286": 1.77, "C99–Si144": 2.05, "C99–C286": 1.43, "Si112–C286": 1.79}, "broken_bonds_angstrom": {"Si84–C99": 2.91, "C99–Si112": 2.42}}], "r²SCAN": [{"eV_higher": 0.09, "net_spin_moment_mu_B": 1, "new_bonds_angstrom": {"Si84–C286": 1.77, "C99–Si144": 2.06, "C99–C286": 1.44, "Si112–C286": 1.79}, "broken_bonds_angstrom": {"Si84–C99": 2.91, "C99–Si112": 2.41}}, {"eV_higher": 0.2, "net_spin_moment_mu_B": 1, "new_bonds_angstrom": {"C98–C286": 1.43, "Si111–C286": 1.77, "Si116–C286": 1.78, "Si143–C286": 2.05}, "broken_bonds_angstrom": {"C98–Si111": 2.55, "C98–Si116": 2.55}}, {"eV_higher": 0.3, "net_spin_moment_mu_B": 1, "new_bonds_angstrom": {"Si83–C286": 1.77, "C98–Si143": 2.05, "C98–C286": 1.43, "Si116–C286": 1.79}, "broken_bonds_angstrom": {"Si83–C98": 2.88, "C98–Si116": 2.44}}, {"eV_higher": 0.39, "net_spin_moment_mu_B": 1, "new_bonds_angstrom": {"C98–C286": 1.42, "Si111–C286": 1.93, "Si112–C286": 1.79, "Si116–C286": 1.8}, "broken_bonds_angstrom": {"C98–Si112": 2.63, "C98–Si116": 2.57}}, {"eV_higher": 0.51, "net_spin_moment_mu_B": 1, "new_bonds_angstrom": {"Si83–C286": 1.88, "C98–C286": 1.42, "Si111–C286": 1.8, "Si116–C286": 1.8}, "broken_bonds_angstrom": {"C98–Si111": 2.65, "C98–Si116": 2.6}}, {"eV_higher": 0.65, "net_spin_moment_mu_B": 1, "new_bonds_angstrom": {"Si79–C286": 1.89, "C94–C286": 1.42, "Si108–C286": 1.79, "Si112–C286": 1.8}, "broken_bonds_angstrom": {"C94–Si108": 2.64, "C94–Si112": 2.58}}]}}, {"charge": "−2", "formation_energy_eV": {"HSE06": 11.55, "HISS": 12.46, "r²SCAN": 10.74}, "in_HSE06": {"net_spin_moment_mu_B": 0, "atoms": [{"atom": "C286", "bonds_angstrom": {"C99": 1.475, "Si84": 1.779, "Si112": 1.808, "Si117": 1.835}, "bond_angles_degrees": [73.8, 84.2, 114.1, 120.8, 122.3, 126.2], "iao_charge": -0.9}, {"atom": "Si84", "bonds_angstrom": {"C286": 1.779, "C69": 1.882, "C66": 1.901, "C70": 1.903}, "bond_angles_degrees": [97.2, 107.1, 112.4, 112.8, 112.9, 114.4], "iao_charge": 1.07, "iao_charge_in_the_clean_stack": 1.06}, {"atom": "C99", "bonds_angstrom": {"C286": 1.475, "Si113": 1.695, "Si144": 1.918, "Si117": 2.008}, "bond_angles_degrees": [61.4, 91.2, 102.6, 128.0, 128.3, 135.6], "iao_charge": -0.99, "iao_charge_in_the_clean_stack": -1.05}], "new_bonds_angstrom": {"Si84–C286": 1.78, "C99–Si144": 1.92, "C99–C286": 1.47, "Si112–C286": 1.81, "Si117–C286": 1.84}, "broken_bonds_angstrom": {"Si84–C99": 2.91}, "largest_move_of_a_host_atom_angstrom": {"within 5 Å": 1.01, "beyond": 0.18}, "localised_orbitals": [{"eV": 1.59, "spin": "both", "filling": 1.0, "share_on_the_near_atoms": 0.76, "largest_shares": {"C99": 0.26, "C286": 0.15, "Si113": 0.07, "Si144": 0.05}}, {"eV": 2.38, "spin": "both", "filling": 1.0, "share_on_the_near_atoms": 0.74, "largest_shares": {"C99": 0.32, "C286": 0.13, "Si117": 0.05}}], "included_correction_for_periodic_images_eV": 0.36, "near_atoms_angstrom": {"C286": [0.42, 0.13, 0.18], "C99": [-0.19, 0.88, 1.3], "Si84": [0.15, 0.43, -1.55], "Si112": [-0.26, -1.32, 1.03], "Si117": [1.81, 0.93, 1.08], "C66": [-1.62, 0.01, -2.11], "C94": [-2.02, -1.69, 0.42], "C69": [1.43, -0.79, -2.2], "Si113": [-1.44, 2.01, 1.24], "C98": [1.01, -2.58, 0.41], "Si79": [-2.02, -1.71, -1.45], "Si83": [0.98, -2.48, -1.47], "C70": [0.51, 2.21, -2.1], "C102": [3.17, -0.28, 0.42], "C127": [-0.31, -1.32, 2.93], "Si144": [-0.01, 0.56, 3.18], "C95": [-2.98, 1.3, 0.42], "Si87": [3.09, -0.27, -1.46]}}, "change of HSE06's formation energy in a cell of twice the area, eV": 0.04, "higher_forms_without_the_electronic_search": {"r²SCAN": [{"eV_higher": 0.22, "net_spin_moment_mu_B": 0, "new_bonds_angstrom": {"Si83–C286": 1.77, "C98–Si143": 1.93, "C98–C286": 1.47, "Si111–C286": 1.81, "Si116–C286": 1.84}, "broken_bonds_angstrom": {"Si83–C98": 2.9}}, {"eV_higher": 0.28, "net_spin_moment_mu_B": 0, "new_bonds_angstrom": {"Si84–C286": 1.77, "C99–Si144": 1.94, "C99–C286": 1.49, "Si112–C286": 1.81, "Si113–C286": 1.87, "O156–Al248": 2.12}, "broken_bonds_angstrom": {"Si84–C99": 2.94}}, {"eV_higher": 0.51, "net_spin_moment_mu_B": 0, "new_bonds_angstrom": {"C98–C286": 1.48, "Si111–C286": 1.9, "Si116–C286": 1.7, "Si143–C286": 1.94}, "broken_bonds_angstrom": {"C98–Si116": 2.83}}, {"eV_higher": 1.23, "net_spin_moment_mu_B": 0, "new_bonds_angstrom": {"Si83–C286": 1.85, "C98–C286": 1.48, "Si111–C286": 1.71, "Si116–C286": 1.85}, "broken_bonds_angstrom": {"C98–Si111": 2.86}}, {"eV_higher": 1.34, "net_spin_moment_mu_B": 0, "new_bonds_angstrom": {"Si79–C286": 1.86, "C94–C286": 1.48, "Si108–C286": 1.85, "Si112–C286": 1.71}, "broken_bonds_angstrom": {"C94–Si112": 2.86}}]}}], "to_add_to_HSE06's_formation_energies_eV": {"with C from 4H-SiC that is in equilibrium with the element Si": 0.55}, "agreement_of_the_functionals": {"formation_energies_of_one_sign": "5 of 5"}, "run_times": ["r²SCAN relaxation in our DFT code, 55 runs (285 to 286 atoms): 49 to 2,274 s each on 16 vCPUs (AMD EPYC, AMD EPYC 9755, Intel Xeon, Intel Xeon 6975P-C).", "search of the defect's forms with the learned potential PET-MAD, 2 runs (286 atoms): 497 to 973 s each on 16 vCPUs (Intel Xeon).", "r²SCAN single point with a search for lower states in our DFT code, 6 runs (285 to 286 atoms): 80 to 655 s each on 16 vCPUs (AMD EPYC, Intel Xeon).", "r²SCAN rough single points on the proposed forms in our DFT code, 8 runs (286 atoms): 95 to 472 s each on 16 vCPUs (AMD EPYC, Intel Xeon).", "relaxations with a learned potential, and not DFT, 10 runs (286 atoms): 9 to 19 s each on one shared H100.", "HSE06 relaxation in our DFT code, 8 runs (285 to 286 atoms): 221 to 1,382 s each on 16 vCPUs (AMD EPYC, Intel Xeon).", "HSE06 single point with a search for lower states in our DFT code (285 atoms): 33 s on one H200.", "HSE06 single point with a search for lower states in our DFT code, 13 runs (286 atoms): 30 to 154 s each on one H100.", "HISS single point with a search for lower states in our DFT code, 5 runs (286 atoms): 45 to 87 s each on one H100.", "HISS single point with a search for lower states in our DFT code (285 atoms): 75 s on one H200.", "TASK single point with a search for lower states in our DFT code, 5 runs (286 atoms): 11 to 21 s each on one H100.", "TASK single point with a search for lower states in our DFT code (285 atoms): 85 s on 16 vCPUs (AMD EPYC).", "r²SCAN relaxation in our DFT code (285 atoms): 11 s on one H100.", "HSE06 relaxation in our DFT code, 6 runs (570 to 571 atoms): 29 to 68 s each on one H100."]}